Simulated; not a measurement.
{"formula": "Pd(IO3)2", "space_group": "Pbca", "property": "point defect", "of": {"defect": "interstitial Li"}, "method": {"name": "DD-RSH-CAM supercell at one k-point, with the atoms held where r²SCAN+rVV10 left them after a search in PBEsol, and corrected for its size", "program": "VASP 6.6.1, with our DFT code for the band gap and the permittivities, and pydefect 0.10.1 for the correction"}, "notes": ["Charges from +1 to −1 were calculated, in a supercell of 144 atoms whose images lie 11.9 Å apart. There, at one mean-value k-point, away from Γ, VASP relaxed seven defect structures with PBEsol, and then, with r²SCAN+rVV10, the best at each charge that the defect held. A relaxation stops, often at its first step in the second functional, once it is predicted to gain under 4 meV more in the first or 8 meV in the second, and that gain is counted. One that runs out of steps may have up to 50 meV left. The size correction (after Kumagai and Oba) uses a static permittivity of 8.5 to 9.7 by axis.", "Only its likeliest places were calculated, so a lower one may have been missed. Only the nearest neighbours are listed, so longer bonds may be left out.", "The remaining notes are on the crystal's structure and ground state.", "In our tests on compounds of Rh, Ir, Pd, Pt or Au with oxygen or a halogen, the gap in r²SCAN+rVV10 was typically 30 to 50% narrower than HSE06's, which may itself be too wide."], "structure": {"cell": {"a": 5.858, "b": 5.947, "c": 14.876}, "sites": [["Pd", "4a", 0, 0, 0], ["I", "8c", 0.0355, 0.076, 0.3482], ["O", "8c", 0.1178, 0.6764, 0.6054], ["O", "8c", 0.1849, -0.0138, 0.4495], ["O", "8c", 0.2429, 0.7216, 0.2853]], "relaxed_in": "r²SCAN+rVV10", "starting_structure": "a measured one from the Crystallography Open Database"}, "values": {"host_band_gap_eV": 4.31, "stable_charges": [1, 0], "further_charges_may_be_stable": true, "transition_levels": [{"charges": "+1/0", "above_valence_band_eV": 2.86, "below_conduction_band_eV": 1.45}]}, "ground_state": {"method": "r²SCAN+rVV10", "program": "our DFT code", "energy_above_hull_meV_per_atom": 7, "magnetic_order": "none"}, "notes_on_the_results": {"notes": ["VASP then ran DD-RSH-CAM on four of the defect's structures and on the perfect cell, with the atoms held. Those are the states that were stable in r²SCAN or might become so, and the hybrid hasn't tested any other charge. The valence-band top is the perfect cell's highest level, moved by r²SCAN's step from its k-point to the true top, and the gap of 4.3 eV is DD-RSH-CAM's by our DFT code. These values leave out spin–orbit coupling, which narrows the ground state's gap by 0.04 eV. DD-RSH-CAM's share of exact exchange falls from 100% at short range to 19% at long range, which is the inverse of the crystal's electronic permittivity, and is half way between at 0.4 Å. Where a band edge is made of d levels whose shell isn't full, DD-RSH-CAM's gap can be far too wide: by 1 to 3 eV in the monoxides from MnO to NiO (Liu et al., 2020, J. Phys.: Condens. Matter 32, 015502). In our tests it is 0.7 eV too wide in TiO₂, whose shell is empty, and in LiCoO₂, whose cobalt has no moment, it is 6.5 eV where HSE06 gives 4.2.", "As the Fermi level rises through the gap, the defect's charge goes from +1 to 0. (+1/0) lies 2.86 eV above the valence-band top and 1.45 eV below the conduction-band bottom. No negative state was found to be stable in the gap (but no starting structure put a second electron into the first one's distortion).", "Counting from the valence-band top, the study from r²SCAN+rVV10's energies, in HSE06's gap of 2.9 eV, has (+1/0) at 2.11 eV. That puts (+1/0) 0.74 eV below HSE06's conduction-band bottom. That study's energy at a charge of 0 isn't plain r²SCAN's, whose self-interaction tends to spread a carrier. The trapped electron's energy is taken from its orbital, as calculated in the same structure without that carrier.", "At a charge of +1, it has 4 O at 1.99 to 2.07 Å. At a charge of 0, with one unpaired electron and 82% of the atoms' spin on one Pd, it has 4 O at 1.96 to 2.10 Å.", "With self-interaction taken out, the study in r²SCAN traps an electron 0.74 eV from the conduction-band bottom, at a charge of 0. Methods can differ by half an eV or more on such a carrier, even on one structure."], "on_the_method": {"known_error": "This sort of defect wasn't checked systematically, but donors' levels deeper than 0.1 eV were 0.4 eV from measured ones on average, and anion vacancies' 0.2 eV."}}, "run_times": {"this_property": ["Our DFT code, r²SCAN DFPT permittivity and Born charges with their ground state (36 atoms, 32 k-points, further k-points of its own for the field's response): 4.2 min on 16 vCPUs (Intel Xeon).", "Our DFT code, RPA@r²SCAN dielectric matrix at one q-point with its ground state (36 atoms, 2 k-points, 2,162 empty bands, 100 eV screening cutoff): 3.2 min on 16 vCPUs (Intel Xeon).", "Our DFT code, DD-RSH-CAM single point (36 atoms, 36 k-points): 3.8 min on 32 vCPUs (AMD EPYC).", "Our DFT code, DD-RSH-CAM's screened stand-in single point with band energies (36 atoms, 36 k-points, bands at 4 k-points): 7.8 min on 32 vCPUs (Intel Xeon).", "Our DFT code, r²SCAN single point (36 atoms, 18 k-points): 19 s on 4 vCPUs (AMD EPYC).", "Our DFT code, r²SCAN single point (36 atoms, 80 k-points): 33 s on 16 vCPUs (Intel Xeon).", "Our DFT code, r²SCAN single point with band energies, 3 runs (36 atoms, 18 k-points): from 10 s (bands at 10 k-points) to 27 s (bands at 50 k-points) on 16 vCPUs, summing to 51 s.", "Our DFT code, HSE06 single point with band energies (36 atoms, 36 k-points, bands at 4 k-points): 7.5 min on 32 vCPUs (Intel Xeon).", "Our DFT code, r²SCAN single point with band energies (36 atoms, 36 k-points, bands at 4 k-points): 29 s on 16 vCPUs (Intel Xeon).", "Our DFT code, r²SCAN DFPT Γ-point phonons, permittivity and Born charges with their ground state (36 atoms, 32 k-points, further k-points of its own for the field's response): 3.0 min on 16 vCPUs (AMD EPYC).", "pydefect, finite-size charge corrections, 15 runs: 2 to 9 s each on 4 vCPUs (AMD EPYC), summing to 55 s.", "Its runs, timed or not, include those on the perfect crystal, and the semilocal search for the defect's structures."]}}